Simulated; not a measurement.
{"material": "amorphous Ta₀.₇Lu₀.₃O₂.₂ on 4H-SiC", "family": "amorphous insulators on GaN and silicon carbide", "design": {"channel": "4H-SiC", "host": "Ta", "guest": "Lu", "share": 0.3, "nitrogen": 0}, "what": "one cell of amorphous Ta₀.₇Lu₀.₃O₂.₂", "formula": "Lu9Ta21O66", "method": "Quenched from the melt with the learned potential PET-MAD, which also gave the vibrations, and relaxed with its cell in r²SCAN (our DFT code). The gap with vibrations is from one snapshot, so its difference from the gap at rest is noisy. A gap is at Γ. It passes over one filled level for every 20 anions, and up to as many empty ones that are spread over fewer than ten atoms. The optical permittivity is from r²SCAN in VASP.", "check_against_measurements": {"summary": "Barriers for holes were compared with 18 photoemission values from three groups, mostly of simple oxides on GaN. A change of insulator within one group's values was 0.63 eV off, against 1.03 eV for predicting no change, but among the metal oxides alone it was hardly better than predicting no change. Barriers for electrons failed the same check (1.6 eV off, no better than no change), and oxynitrides, the interface's own dipole and the other properties are unchecked.", "properties": {"barrier for holes": {"bar": "missed, with an error in a change of 0.63 eV, where 0.5 was allowed and predicting no change gives 1.03", "least_change_taken_as_resolved": "0.65 eV"}}, "failed": {"barrier for electrons": "an error in a change of 1.63 eV, against a bar of 0.50 and 1.60 for predicting no change"}}, "known_limit": "Against 12 measured cases on GaN and SiC, ten of this method's conduction edges were within about 0.8 eV, as often high as low. MgO's was about 3 eV too low, and that of an oxide of Al and Ti 1.5 eV too high. So a change in the barrier for electrons between insulators was no better than predicting none.", "caveats": ["By our own rule, a cell is partly crystallised if its cations' strongest Bragg peak is over half a perfect crystal's. Glassy ones have 0.15 to 0.4 of it, and some lie between.", "The hybrid's gaps of these glasses can miss those of real films by about 2 eV either way. Silica's is 9.9 eV against a measured 8.9 (Afanas'ev and Stesmans, 2000), and MgO's barriers on GaN are 2.3 eV for holes and 0.1 for electrons, against a measured 1.2 and 2.8 (Supardan and colleagues, 2019)."], "quench_ps": 14.4, "partly_crystallised": false, "density_g_cm3": 7.744, "optical_permittivity_zz": 3.973, "gap_ev": {"r2scan": 3.865, "hse06": 4.957, "dielectric_dependent_pbe0": 5.739, "dielectric_dependent_pbe0_with_vibrations": 5.677}, "cations": {"Lu": {"anions_around": 6.333, "median_bond_angstrom": 2.242}, "Ta": {"anions_around": 5.714, "median_bond_angstrom": 1.962}}, "largest_force_left_ev_angstrom": 0.024, "structure_from_learned_potential": {"lattice_angstrom": [[11.142, 0.0, 0.0], [0.0, 11.142, 0.0], [0.0, 0.0, 11.142]], "sites_fractional": [["Ta", 0.7193, 0.7925, 0.2304], ["Lu", 0.8299, 0.5144, 0.2283], ["O", 0.4435, 0.9093, 0.9165], ["Lu", 0.4337, 0.3865, 0.3866], ["O", 0.0196, 0.6681, 0.6458], ["O", 0.4422, 0.5788, 0.7333], ["O", 0.6455, 0.0121, 0.8344], ["Ta", 0.1243, 0.8144, 0.9898], ["O", 0.7588, 0.2979, 0.8309], ["O", 0.1789, 0.2591, 0.3993], ["O", 0.3299, 0.0882, 0.6403], ["O", 0.2343, 0.6427, 0.7862], ["Ta", 0.6195, 0.8532, 0.9032], ["O", 0.1521, 0.172, 0.7736], ["O", 0.4599, 0.4015, 0.9155], ["O", 0.8677, 0.8988, 0.24], ["O", 0.7925, 0.6801, 0.3348], ["O", 0.6848, 0.1707, 0.4745], ["O", 0.2456, 0.3557, 0.0627], ["O", 0.6653, 0.9005, 0.3527], ["Lu", 0.505, 0.1422, 0.5579], ["O", 0.7855, 0.6717, 0.102], ["Ta", 0.1913, 0.2867, 0.8894], ["O", 0.0398, 0.2419, 0.9731], ["Ta", 0.0218, 0.9608, 0.2121], ["O", 0.2923, 0.7702, 0.4727], ["Ta", 0.0486, 0.2057, 0.3119], ["O", 0.6417, 0.8735, 0.0699], ["O", 0.7653, 0.6065, 0.6371], ["O", 0.8222, 0.361, 0.6002], ["Lu", 0.2023, 0.2707, 0.597], ["Ta", 0.7539, 0.3346, 0.4255], ["Ta", 0.2921, 0.9234, 0.5575], ["Ta", 0.6527, 0.1757, 0.8851], ["O", 0.5701, 0.7735, 0.7405], ["O", 0.418, 0.9467, 0.2424], ["O", 0.5615, 0.216, 0.0132], ["Ta", 0.5971, 0.6317, 0.6508], ["O", 0.958, 0.1181, 0.1615], ["O", 0.4624, 0.9497, 0.5165], ["O", 0.4247, 0.1858, 0.3887], ["Ta", 0.089, 0.5596, 0.746], ["Ta", 0.7846, 0.4394, 0.7383], ["Ta", 0.3322, 0.0813, 0.2878], ["O", 0.282, 0.3695, 0.7649], ["O", 0.9372, 0.5115, 0.061], ["O", 0.6067, 0.4086, 0.4546], ["Ta", 0.0981, 0.4534, 0.0919], ["O", 0.1612, 0.5726, 0.1833], ["O", 0.0163, 0.7034, 0.9232], ["O", 0.1332, 0.8371, 0.1623], ["O", 0.063, 0.6812, 0.3848], ["O", 0.0332, 0.1731, 0.5743], ["Ta", 0.4537, 0.3881, 0.7463], ["Ta", 0.8439, 0.6328, 0.9462], ["O", 0.2825, 0.7442, 0.9827], ["O", 0.9241, 0.5168, 0.8087], ["O", 0.7825, 0.1303, 0.996], ["O", 0.5358, 0.2254, 0.7565], ["O", 0.2442, 0.0079, 0.4206], ["O", 0.4069, 0.327, 0.5834], ["Lu", 0.8068, 0.0335, 0.4098], ["O", 0.3412, 0.7227, 0.2511], ["Ta", 0.2235, 0.6505, 0.3467], ["Ta", 0.3805, 0.7242, 0.8259], ["O", 0.7341, 0.3607, 0.2593], ["O", 0.3402, 0.8497, 0.7194], ["O", 0.1674, 0.9392, 0.8947], ["O", 0.611, 0.4521, 0.6926], ["O", 0.2906, 0.5139, 0.4082], ["O", 0.4597, 0.4057, 0.1941], ["O", 0.876, 0.4693, 0.4079], ["O", 0.1065, 0.4366, 0.6397], ["O", 0.5673, 0.7208, 0.2292], ["O", 0.3259, 0.1922, 0.9307], ["Ta", 0.9428, 0.1031, 0.9809], ["Lu", 0.9113, 0.636, 0.4893], ["Lu", 0.3162, 0.031, 0.8246], ["O", 0.984, 0.9395, 0.03], ["O", 0.894, 0.2176, 0.3798], ["O", 0.0364, 0.348, 0.2114], ["O", 0.1665, 0.0893, 0.2173], ["O", 0.721, 0.5402, 0.8867], ["O", 0.7757, 0.7787, 0.8847], ["O", 0.1329, 0.9371, 0.6352], ["Ta", 0.4197, 0.3128, 0.0667], ["Lu", 0.437, 0.8007, 0.1042], ["O", 0.1214, 0.4574, 0.9128], ["Lu", 0.4812, 0.8063, 0.385], ["O", 0.0105, 0.0263, 0.3684], ["Ta", 0.0002, 0.038, 0.6562], ["O", 0.8722, 0.9715, 0.5744], ["O", 0.5129, 0.7045, 0.9464], ["O", 0.5458, 0.6673, 0.5031], ["O", 0.38, 0.1744, 0.1556], ["O", 0.9374, 0.061, 0.8158]]}, "structure_after_r2scan": {"lattice_angstrom": [[11.305, -0.147, -0.17], [-0.147, 10.79, -0.276], [-0.17, -0.276, 11.317]], "sites_fractional": [["Ta", 0.7184, 0.7853, 0.2315], ["Lu", 0.8537, 0.5104, 0.2343], ["O", 0.4372, 0.9012, 0.9135], ["Lu", 0.4306, 0.4006, 0.3942], ["O", 0.0172, 0.673, 0.6548], ["O", 0.4407, 0.5818, 0.7308], ["O", 0.6347, 0.0116, 0.8478], ["Ta", 0.1318, 0.8115, 0.9915], ["O", 0.7592, 0.291, 0.8182], ["O", 0.1673, 0.2691, 0.41], ["O", 0.3329, 0.0972, 0.6389], ["O", 0.2305, 0.646, 0.7857], ["Ta", 0.6225, 0.8462, 0.9103], ["O", 0.15, 0.1583, 0.7775], ["O", 0.4465, 0.412, 0.922], ["O", 0.8636, 0.9005, 0.2295], ["O", 0.7965, 0.6818, 0.3364], ["O", 0.687, 0.1675, 0.4703], ["O", 0.2453, 0.357, 0.064], ["O", 0.6692, 0.8979, 0.356], ["Lu", 0.5087, 0.1564, 0.5537], ["O", 0.7927, 0.6649, 0.1085], ["Ta", 0.1964, 0.2852, 0.8889], ["O", 0.0454, 0.2454, 0.9765], ["Ta", 0.0175, 0.9619, 0.2063], ["O", 0.2937, 0.7716, 0.4623], ["Ta", 0.0431, 0.2148, 0.3119], ["O", 0.638, 0.8696, 0.0771], ["O", 0.7599, 0.6069, 0.6366], ["O", 0.8185, 0.3554, 0.5968], ["Lu", 0.1998, 0.2632, 0.5996], ["Ta", 0.7534, 0.3375, 0.423], ["Ta", 0.2978, 0.9293, 0.5507], ["Ta", 0.6508, 0.1825, 0.8893], ["O", 0.5848, 0.7761, 0.74], ["O", 0.4164, 0.9451, 0.2415], ["O", 0.5681, 0.2379, 0.0171], ["Ta", 0.5941, 0.6303, 0.6453], ["O", 0.9593, 0.1223, 0.1578], ["O", 0.4656, 0.9573, 0.5132], ["O", 0.4195, 0.1961, 0.3871], ["Ta", 0.0818, 0.5604, 0.751], ["Ta", 0.7795, 0.4375, 0.7323], ["Ta", 0.3296, 0.0829, 0.2824], ["O", 0.2806, 0.3612, 0.7643], ["O", 0.9356, 0.5013, 0.0516], ["O", 0.6076, 0.4064, 0.4568], ["Ta", 0.0926, 0.4451, 0.0839], ["O", 0.1507, 0.579, 0.1726], ["O", 0.0193, 0.6971, 0.9229], ["O", 0.1334, 0.8395, 0.1624], ["O", 0.0594, 0.6798, 0.3822], ["O", 0.0251, 0.1631, 0.5838], ["Ta", 0.4498, 0.3944, 0.7547], ["Ta", 0.8462, 0.6284, 0.952], ["O", 0.2851, 0.7373, 0.9869], ["O", 0.9197, 0.5149, 0.8078], ["O", 0.7874, 0.1409, 0.9914], ["O", 0.5313, 0.2298, 0.7624], ["O", 0.2483, 0.0115, 0.4165], ["O", 0.4041, 0.3379, 0.5862], ["Lu", 0.8149, 0.03, 0.4159], ["O", 0.3434, 0.7142, 0.2477], ["Ta", 0.2172, 0.6519, 0.3366], ["Ta", 0.3764, 0.7308, 0.8258], ["O", 0.7392, 0.3647, 0.2598], ["O", 0.3493, 0.8468, 0.7074], ["O", 0.1776, 0.9318, 0.8945], ["O", 0.6072, 0.4513, 0.6958], ["O", 0.2769, 0.5141, 0.3977], ["O", 0.4554, 0.4128, 0.2038], ["O", 0.8753, 0.4763, 0.4203], ["O", 0.1018, 0.4304, 0.6471], ["O", 0.5667, 0.7104, 0.2273], ["O", 0.3291, 0.1917, 0.9319], ["Ta", 0.9432, 0.1036, 0.9777], ["Lu", 0.9119, 0.6554, 0.4959], ["Lu", 0.3184, 0.0276, 0.8179], ["O", 0.9926, 0.9394, 0.0241], ["O", 0.8929, 0.2207, 0.3794], ["O", 0.028, 0.3609, 0.2169], ["O", 0.1652, 0.0985, 0.2198], ["O", 0.722, 0.5346, 0.8893], ["O", 0.7783, 0.7811, 0.9002], ["O", 0.1442, 0.9349, 0.6319], ["Ta", 0.4205, 0.3161, 0.0713], ["Lu", 0.4398, 0.7907, 0.105], ["O", 0.1236, 0.4563, 0.9098], ["Lu", 0.4831, 0.8035, 0.382], ["O", 0.0111, 0.0316, 0.3626], ["Ta", 0.0066, 0.0236, 0.6611], ["O", 0.887, 0.9421, 0.5667], ["O", 0.5142, 0.6998, 0.9385], ["O", 0.5348, 0.6607, 0.4995], ["O", 0.382, 0.1723, 0.1525], ["O", 0.9385, 0.0493, 0.8158]]}, "run_times": ["r²SCAN and HSE06 on the channel's crystal in our DFT code (8 atoms): 8 s on 16 vCPUs (Intel Xeon).", "melt, quench and vibrations of the glass with PET-MAD, 6 runs (96 atoms): 981 to 3,598 s each on 4 vCPUs (AMD EPYC, Intel Xeon).", "r²SCAN relaxation of the glass in our DFT code, 6 runs (96 atoms): 207 to 634 s each on 16 vCPUs (AMD EPYC, Intel Xeon).", "levels of the glass in our DFT code, once with HSE06 and twice with dielectric-dependent PBE0, 6 runs (96 atoms): 291 to 834 s each on 16 vCPUs (AMD EPYC, Intel Xeon).", "melt and quench of the insulator on the channel with PET-MAD, 10 runs (276 atoms): 590 to 1,591 s each on 16 vCPUs (AMD EPYC, Intel Xeon).", "r²SCAN relaxation of the stack in our DFT code, 10 runs (372 atoms): 273 to 892 s each on 16 vCPUs (Intel Xeon)."]}